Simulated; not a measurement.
{"step": "Mo((CH3)3CN)2(N(CH3)2)2* → Mo((CH3)3CN)2(N(CH3)2)* + N(CH3)2*", "face": "tetragonal MoSi₂(112)", "about": "Part of a network of reactions for the thermal atomic layer deposition of MoSi2 on itself. The slab was cut from the crystal at rev-vdW-DF2's lattice (a = 3.215, c = 7.867 Å), and is 8.3 Å thick, with its lowest 57% of atoms held and Si outermost. In rev-vdW-DF2 it had the lowest surface energy of 19 endings of 9 low-index faces that aren't polar, each in its smallest cell, at chemical potentials midway between those of the film's equilibria with its two neighbouring solids. In rev-vdW-DF2's tests of this slab with Cl, CO and an adatom, a finer k-mesh than the energies' moved an energy of adsorption by up to 0.02 eV (1.8%), a wider cell (where the site was the same) by 0.03 eV (2.3%), and more held layers by 0.09 eV (7.4%), where the percentages are of those energies' mean size. Its outer atoms shift off their symmetric places, in patterns that lie within 0.02 eV a cell of one another. The film is taken to be this form of the crystal, though it may grow in another, or be amorphous.", "method": "Plane-wave PAW DFT in our DFT code. rev-vdW-DF2 made the structures and vibrations, from starts that learned potentials proposed, and r²SCAN+rVV10, optB88-vdW and RPBE are single points on those structures. optB88-vdW is close kin to rev-vdW-DF2, so their agreement shows little, and RPBE has no dispersion, so it binds large fragments too weakly. A star marks what is adsorbed. Each fragment is alone in its cell on a clean face, where a film that grows is crowded and rough. Energies are electronic, with no zero-point energy unless they say so. The slab is Mo32Si80, with its lowest 64 atoms held, in a cell of 1.65 nm² by 27.5 Å, with a dipole correction. Its k-mesh is 2×2 shifted for structures and 2×2 shifted for energies, which are extrapolated from a Gaussian smearing of 0.2 eV. Each energy had a search for lower electronic states. rev-vdW-DF2's also tested for a magnet, and the other methods have spin only where it found one. Wavenumbers are with the slab held still, so by the reduced mass the stretch of a bond to one of its atoms is too low, by up to about half where that atom is much the lighter. Reactants and products are each at their lowest found, and apart, from runs that aren't among those timed here. For a metal complex that any cycle doses, a whole silane, H2, O2, O3 and N2O, that is only among the forms in which it lands from the gas. Free molecules and solids were relaxed in rev-vdW-DF2 too, in cells and meshes of their own, and each method has one cutoff for them and the slab. Atoms count as bonded within 1.22 times the sum of their covalent radii plus 0.1 Å, and hollows of different stacking aren't told apart.", "search": "The learned potential PET-MAD began 18 scans and 40 guesses with the bonds half made, and refined the lowest, which it also tried at 24 other places. Another learned potential climbed from 32 copies of the lowest tops. A second search began from a low pose of Mo((CH3)3CN)2(N(CH3)2)2* that DFT had relaxed. DFT tried 4 of the lowest paths, and a lower one may exist. Moves between sites and conformers are taken to be faster than the step. One calculator jumped between all these structures, which is the likely cause of any warning on its trajectory's energy.", "known_errors": ["Against 15 barriers of small molecules on Ru, Rh, Ir and NiAl, derived from measurements (three are those of functionals that match molecular beams, one of them RPBE), the mean absolute error was 0.41 eV (46% of the mean size) in rev-vdW-DF2, 0.50 (55%) in r²SCAN+rVV10, 0.35 (39%) in optB88-vdW and 0.16 (18%) in RPBE. On average rev-vdW-DF2 put the 7 from the gas 0.56 eV (77%) too low, the 5 splittings on the surface 0.29 eV (31%) too low and the 3 recombinations 0.28 eV (22%) too high. In rev-vdW-DF2, 29 differences between them of over 0.2 eV (0.87 on average) were 58% off, and 86% had the right sign. So rev-vdW-DF2 missed our pass mark (0.2 eV and 25%, with differences under 50% off and 85% right in sign). RPBE met it. Trends between faces are barely tested. No measured case had a halogen, a precursor or a large ligand, or was on Mo or a silicide.", "In all 26 whole reactions that were checked against tabulated enthalpies (of metal halides, carbonyls and RuO₄), all four methods put the way from the gaseous precursor to the film too far uphill, by a mean 1.6 to 1.9 eV a molecule (47% to 57% of the mean size). Their spread doesn't show this error, and how it's shared among the steps is unknown.", "A random 162 steps were searched again on PET-MAD alone, about three times as hard and from another seed. In rev-vdW-DF2 its top was over 0.1 eV lower (about 14% of a typical barrier) in 24, and that much higher in 11. Only 10 of the lower ones were converged saddles that lead to the products, and those were at most 0.5 eV lower.", "As a test of the program alone, VASP made r²SCAN+rVV10 single points on the same structures for 1099 steps of smaller fragments without spin. Its barriers differed from our DFT code's by a mean 0.004 eV (0.6% of their mean size), and by at most 0.03."], "outcome": "The top is a saddle that was converged on DFT's forces, with a negative curvature along its mode. DFT relaxations from its two sides gave the structures before and after it. Those could stop at 0.05 eV/Å, so either may be a shelf and no true minimum.", "top_above_the_reactants_eV": {"rev-vdW-DF2": 0.3, "r²SCAN+rVV10": 0.36, "optB88-vdW": 0.3, "RPBE": 0.23, "range": "0.13 eV, 44% of their mean size (0.06 eV without RPBE)"}, "top_above_the_free_molecule_eV": {"rev-vdW-DF2": -2.78, "r²SCAN+rVV10": -3.11, "optB88-vdW": -2.95, "RPBE": 0.18, "range": "3.29 eV, 146% of their mean size (0.33 eV without RPBE)", "signs": "differ, but only by RPBE's"}, "reaction_energy_eV": {"rev-vdW-DF2": -1.5, "r²SCAN+rVV10": -1.59, "optB88-vdW": -1.4, "RPBE": -1.81, "range": "0.41 eV, 26% of their mean size (0.19 eV without RPBE)", "signs": "agree"}, "rates": {"about": "By transition-state theory, at kT/h over the highest in free energy of the top and the two sides, with no tunnelling, diffusion or count of equivalent paths. Where two fragments meet, a constant is per site, and is to be multiplied by both coverages. The adsorbate's atoms vibrate harmonically on a rigid slab, with imaginary modes and those under 50 cm⁻¹ raised to that, which understates the entropy of what is loosely bound.", "°C": [200, 300, 400], "forward": {"rev-vdW-DF2_zero_point_change_to_the_top_eV": -0.03, "rev-vdW-DF2_prefactor_over_the_top_at_300_°C_per_s": "6.0e+12", "log10_rate_constant_per_s": {"rev-vdW-DF2": [9.8, 10.4, 10.8], "r²SCAN+rVV10": [9.3, 9.9, 10.4], "optB88-vdW": [9.8, 10.4, 10.8], "RPBE": [10.6, 11.0, 11.3], "range": [1.3, 1.1, 0.9], "range_without_RPBE": [0.5, 0.5, 0.4]}}, "backward": {"rev-vdW-DF2_zero_point_change_to_the_top_eV": -0.01, "rev-vdW-DF2_prefactor_over_the_top_at_300_°C_per_s": "8.0e+11", "log10_rate_constant_per_s": {"rev-vdW-DF2": [-7.2, -3.9, -1.5], "r²SCAN+rVV10": [-8.7, -5.1, -2.6], "optB88-vdW": [-6.1, -2.9, -0.7], "RPBE": [-9.7, -5.9, -3.3], "range": [3.6, 3.0, 2.6], "range_without_RPBE": [2.6, 2.2, 1.9]}}, "from_the_gas": {"about": "Of an ideal gas that is trapped at every collision, and then either leaves or takes this step, on 15 sites a nm².", "collisions_per_site_and_s_at_10_Pa": [4500.0, 4100.0, 3700.0], "log10_chance_per_collision": {"rev-vdW-DF2": [0.0, 0.0, 0.0], "r²SCAN+rVV10": [0.0, 0.0, 0.0], "optB88-vdW": [0.0, 0.0, 0.0], "RPBE": [-13.1, -12.5, -12.1], "range": [13.1, 12.5, 12.1], "range_without_RPBE": [0.0, 0.0, 0.0]}}}, "in_rev-vdW-DF2": {"apart": {"Mo((CH3)3CN)2(N(CH3)2)2*": "Mo to 1 Mo and 2 Si; N to 1 Si (×2)", "Mo((CH3)3CN)2(N(CH3)2)*": "Mo to 2 Mo and 5 Si; N to 1 Si (×2)", "N(CH3)2*": "N to 1 Si"}, "along_the_path": {"before": {"eV_against_the_top_on_the_structures_mesh": -0.32, "parting_Mo1–N43_Å": 2.48, "bonded": "Mo to 1 Mo and 2 Si; N to 1 Si (×2)"}, "top": {"eV_against_the_top_on_the_structures_mesh": 0.0, "parting_Mo1–N43_Å": 3.82, "bonded": "Mo to 1 Mo and 1 Si; N to 1 Si (×2)"}, "after": {"eV_against_the_top_on_the_structures_mesh": 0.0, "parting_Mo1–N43_Å": 3.91, "bonded": "Mo to 1 Mo and 1 Si; N to 1 Si; N to 1 Mo and 1 Si"}}, "at_the_top": {"bonds_to_the_slab_Å": {"Mo1–Si(s)": [2.67], "Mo1–Mo(s)": [2.84], "N15–Si(s)": [1.79], "N43–Si(s)": [1.77]}, "own_bonds_Å": {"C2–C6": 1.54, "C6–C7": 1.53, "C6–C11": 1.54, "Mo1–N15": 1.92, "C6–N15": 1.49, "C16–C20": 1.54, "C20–C21": 1.53, "C20–C25": 1.54, "Mo1–N29": 1.76, "C20–N29": 1.46, "Mo1–N34": 1.95, "C30–N34": 1.45, "N34–C35": 1.46, "C39–N43": 1.46, "N43–C44": 1.46}, "bader_charge_e": -1.05, "bader_charges_e": {"Mo1": 1.67, "C2": 0.01, "C6": 0.35, "C7": 0.02, "C11": 0.01, "N15": -1.46, "C16": 0.02, "C20": 0.38, "C21": 0.02, "C25": 0.03, "N29": -1.02, "C30": 0.35, "N34": -1.06, "C35": 0.3, "C39": 0.32, "N43": -1.4, "C44": 0.33}, "work_function_eV": {"clean": 4.59, "with_it": 3.4}, "d_band_centre_of_the_bonded_atoms_when_clean_eV": -0.28, "largest_move_of_a_slab_atom_Å": 0.24, "wavenumbers_cm-1": "41 49 56 70 77 85 92 102 110 115 123 131 140 145 163 167 171 199 213 221 227 229 239 247 252 265 273 278 282 288 290 291 297 311 322 331 346 353 365 373 394 453 479 509 514 516 560 569 631 780 791 895 897 898 901 927 930 937 940 969 1005 1007 1010 1013 1024 1035 1051 1067 1098 1111 1115 1136 1140 1154 1170 1189 1192 1197 1203 1225 1233 1333 1334 1338 1339 1364 1368 1380 1381 1398 1404 1406 1409 1415 1416 1419 1421 1425 1427 1428 1428 1432 1437 1439 1440 1442 1446 1448 1455 1461 1461 2865 2877 2885 2890 2925 2930 2931 2932 2937 2937 2938 2944 2953 2959 2996 2999 2999 3003 3004 3005 3007 3010 3011 3018 3023 3029 3031 3036 3042 3063", "structure_Å": "Mo1 0.00 0.00 1.84; C2 2.08 3.35 2.95; H3 2.63 3.84 3.77; H4 2.45 3.77 2.00; H5 1.02 3.59 3.04; C6 2.31 1.83 3.00; C7 1.87 1.28 4.37; H8 2.12 0.22 4.46; H9 2.40 1.83 5.17; H10 0.79 1.40 4.51; C11 3.81 1.52 2.82; H12 4.20 1.96 1.89; H13 4.38 1.95 3.65; H14 3.98 0.44 2.80; N15 1.52 1.17 1.93; C16 -1.66 2.85 3.72; H17 -1.58 3.30 2.72; H18 -0.66 2.86 4.19; H19 -2.34 3.47 4.32; C20 -2.21 1.42 3.62; C21 -3.66 1.49 3.12; H22 -4.08 0.49 2.96; H23 -3.70 2.05 2.18; H24 -4.28 2.02 3.86; C25 -2.18 0.75 5.01; H26 -1.15 0.65 5.38; H27 -2.64 -0.25 4.97; H28 -2.76 1.36 5.72; N29 -1.38 0.63 2.72; C30 0.08 -1.99 4.17; H31 0.17 -3.09 4.25; H32 -0.97 -1.70 4.30; H33 0.67 -1.56 5.01; N34 0.60 -1.53 2.90; C35 1.93 -2.06 2.63; H36 2.36 -1.64 1.72; H37 1.89 -3.16 2.50; H38 2.61 -1.84 3.48; C39 -1.93 -4.07 2.15; H40 -1.59 -3.76 3.15; H41 -2.75 -4.81 2.28; H42 -1.10 -4.56 1.62; N43 -2.42 -2.92 1.39; C44 -3.42 -2.16 2.13; H45 -3.81 -1.33 1.52; H46 -4.27 -2.83 2.40; H47 -2.99 -1.75 3.06; Mo(s) -0.15 -0.32 -0.98; Si(s) 1.69 1.20 0.15; Si(s) -1.53 -2.29 0.00"}}, "notes": ["Whatever has over nine atoms other than H is in a wider cell than the rest. Each energy is taken against its own cell's clean slab."], "doubts": ["Some of these results are doubtful; see the notes after them."], "notes_on_the_results": {"doubts": ["On a rigid slab the saddle has no imaginary mode, so its lowest one is left out of the rates."]}, "run_times": ["a search for a fragment's poses with the learned potential PET-MAD (159 atoms): 3,012 s on 16 vCPUs (AMD EPYC).", "a search for a step's saddles with the learned potential PET-MAD, 2 runs (159 atoms): 3,352 to 4,332 s each on 16 vCPUs (AMD EPYC).", "rev-vdW-DF2 search for a saddle and its ends in our DFT code, with the learned potential PET-MAD choosing the steps, 3 runs (159 atoms): 877 to 2,070 s each on 16 vCPUs (AMD EPYC).", "rev-vdW-DF2 relaxation of a slab in our DFT code (112 atoms): 64 s on 16 vCPUs (AMD EPYC).", "rev-vdW-DF2 single point on a slab in our DFT code, with a search for lower electronic states, 3 runs (112 to 159 atoms): 41 to 342 s each on 16 vCPUs (AMD EPYC, Intel Xeon).", "r²SCAN+rVV10 single point on a slab in our DFT code, with a search for lower electronic states, 2 runs (112 to 159 atoms): 120 to 187 s each on 16 vCPUs (AMD EPYC).", "optB88-vdW single point on a slab in our DFT code, with a search for lower electronic states, 2 runs (112 to 159 atoms): 39 to 40 s each on 16 vCPUs (AMD EPYC).", "RPBE single point on a slab in our DFT code, with a search for lower electronic states, 2 runs (112 to 159 atoms): 36 s each on 16 vCPUs (AMD EPYC).", "searches for saddles and their ends with a learned potential, and not DFT (159 atoms): 26 s on one shared H100.", "rev-vdW-DF2 force constants of an adsorbate by finite differences in our DFT code, 8 runs (159 atoms): 868 to 3,281 s each on 16 vCPUs (AMD EPYC, Intel Xeon)."]}